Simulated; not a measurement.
{"step": "Si• + H₂ → Si–H + H", "site": "a dangling bond on Si, backed by three N", "place": "5.1 Å into the amorphous Si₃N₄ from interface 2, the N face, (000-1), of Al₀.₂₅Ga₀.₇₅N under Si₃N₄", "stack": "Si₃N₄ on the polar faces of Al₀.₂₅Ga₀.₇₅N", "series": ["a molecule that passivates one dangling bond and frees an H atom (at H166, a dangling bond on Si, backed by three N) in a stack of Si₃N₄ on the polar faces of Al₀.₂₅Ga₀.₇₅N, by the molecule", "the step X• + H₂ → X–H + H (X is the site's own atom), at the dangling bonds in a stack of Si₃N₄ on the polar faces of Al₀.₂₅Ga₀.₇₅N", "X• + H₂ → X–H + H (X is the site's own atom), at the dangling bond that H166 leaves in a stack of Si₃N₄ on the polar faces of Al₀.₂₅Ga₀.₇₅N, and in stacks of the same bonding, by the channel's share of Al"], "model": "The clean cell has 292 atoms and is 11.5 × 11.5 Å in the plane. It repeats 12 Å of Al₀.₂₅Ga₀.₇₅N and 11 Å of amorphous Si₃N₄, with no vacuum. In the plane the Al₀.₂₅Ga₀.₇₅N has r²SCAN's lattice constant of GaN (a = 3.184 Å). About a quarter of each plane's cations are Al, at random, but its band edges are an ordered alloy's. The film is one small network of about 3.0 g/cm³, which stands in for the glass. 10% of its atoms are H, which its band edges and permittivity leave out. Interface 1 has ten Ga–N and three Al–N bonds to the film. Interface 2 has seven N–Si bonds to the film, with three threefold N atoms left unbonded to it. Both faces' bonding was chosen by counting electrons, to fill every bond and to offset the crystal's polarisation. In r²SCAN the highest filled level, which lies mostly on N in the film, is 0.5 eV over the channel's valence edge. The cell has one twofold N atom, five fourfold N atoms and one fivefold Si atom. The cell has the bonds of a model of Si₃N₄ on the polar faces of GaN. That is one of 48 networks that were annealed by switching bonds under a model of springs, with 21 H atoms on chosen sorts of site. The learned potential PET-MAD relaxed the lowest, and r²SCAN chose among eight for a low energy, a clean gap, a small field in the channel and a usual density. The cell was aged until 47 anneals and pushes with PET-MAD proposed nothing that r²SCAN put 0.01 eV lower. r²SCAN then relaxed its atoms and its period. A real interface has many local structures, and this is only one.", "method": "Plane-wave PAW DFT in our DFT code, with waves that fade out about a cutoff of 510 eV and end at 561, the one k-point (¼, ¼, ¼) and 0.01 eV of Gaussian smearing. A model of springs sketched routes for this step, with its possible partners and the sides from which they meet. PET-MAD and another learned potential followed those, and proposed 2 routes. The meta-GGA r²SCAN took a single point at each one's top, and relaxed the ends of each, with all atoms free in a fixed lattice. It ran a climbing-image nudged elastic band of five inner images on 1 of them. The screened hybrid HSE06 then relaxed that route's ends and band again. The values in the double range-separated hybrid HISS and the long-range corrected hybrid LC-ωPBE are single points on HSE06's structures. The values in r²SCAN+rVV10 and the GGA RPBE are single points on r²SCAN's structures. The periodic images of each stage's fitted dipole are removed by this study's own model of layered dielectrics. Every functional's start, top and end were solved with a search for lower electronic states. This is one step at one site of one model, and another mechanism can be lower. The energies have no vibrations, tunnelling or temperature.", "known_errors": "Against 10 measured activation energies of H₂'s reaction with dangling bonds and of the H's loss, with zero-point terms, HSE06 was 0.35 eV off on average (16% of their size). That missed our marks, but beat predicting no change between like cases. The others' mean misses were: HISS 0.36 eV (17%), r²SCAN 0.39 eV (18%). At the Si and Ge of a channel, its barriers counted from H₂ in the gas were on average 0.33 eV too low (21%), and its energies to free an H atom 0.48 eV too high (18%). Some of the measured barriers count from H₂ dissolved in the oxide, which could move that first error by 0.1 eV (6%) either way. Those are all in Si, SiGe, SiC or SiO₂, and no other material's, passivant's or step's energy was checked. In 162 cases drawn at random, a wider search from another seed found a top over 0.1 eV lower in r²SCAN for 11, by up to 1.05 eV (65% of its barrier). In 124 cases, VASP's r²SCAN barrier on the same structures differed by 0.01 eV on average (0.9%). A site alone was relaxed once from the clean stack's structure, with no search for lower forms. ", "conventions": "The reaction energy is the end's less the start's. Each is this route's own local minimum, with the reactants or the products side by side, and their lowest form can lie well under it. Atoms keep their numbers in the clean stack, but for added ones and the site's own H, which follow those, and z runs across the layers. Each near atom is given in one periodic image, so a bond may cross the cell's edge. An IAO charge is an atom's charge in our DFT code's intrinsic atomic orbitals.", "bonds_in_HSE06": {"broken": ["H293–H294"], "formed": ["Si165–H293"]}, "barrier_eV": {"HSE06": 0.45, "HISS": 0.44, "LC-ωPBE": 0.44, "r²SCAN": 0.4, "r²SCAN+rVV10": 0.4, "RPBE": 0.53}, "reverse_barrier_eV": {"HSE06": 0.13, "HISS": 0.2, "LC-ωPBE": 0.24, "r²SCAN": 0.12, "r²SCAN+rVV10": 0.12, "RPBE": 0.05}, "reaction_energy_eV": {"HSE06": 0.32, "HISS": 0.24, "LC-ωPBE": 0.2, "r²SCAN": 0.29, "r²SCAN+rVV10": 0.27, "RPBE": 0.48}, "eV over the neutral dangling bond alone and H₂ in the gas": {"start": {"HSE06": 0.41, "HISS": 0.36, "LC-ωPBE": 0.41, "r²SCAN": 0.36, "r²SCAN+rVV10": 0.24, "RPBE": 0.69}, "top": {"HSE06": 0.86, "HISS": 0.81, "LC-ωPBE": 0.85, "r²SCAN": 0.76, "r²SCAN+rVV10": 0.64, "RPBE": 1.22}, "end": {"HSE06": 0.72, "HISS": 0.6, "LC-ωPBE": 0.61, "r²SCAN": 0.65, "r²SCAN+rVV10": 0.51, "RPBE": 1.18}}, "eV over the neutral passivated site alone and a free H atom": {"start": {"HSE06": -0.12, "HISS": -0.07, "LC-ωPBE": -0.01, "r²SCAN": -0.28, "r²SCAN+rVV10": -0.37, "RPBE": -0.14}, "top": {"HSE06": 0.32, "HISS": 0.38, "LC-ωPBE": 0.43, "r²SCAN": 0.12, "r²SCAN+rVV10": 0.03, "RPBE": 0.39}, "end": {"HSE06": 0.19, "HISS": 0.17, "LC-ωPBE": 0.19, "r²SCAN": 0.0, "r²SCAN+rVV10": -0.09, "RPBE": 0.35}}, "reaction_energy_between_the_separated_parts_eV": {"HSE06": 0.53, "HISS": 0.43, "LC-ωPBE": 0.42, "r²SCAN": 0.65, "r²SCAN+rVV10": 0.61, "RPBE": 0.83}, "agreement_of_the_functionals": {"spread_of_the_barrier": "0.13 eV, or 29% of HSE06's barrier", "all_give_the_reaction_energy_one_sign": true}, "paths": {"HSE06": {"distance_along_it_angstrom": [0.0, 0.62, 1.17, 1.7, 2.16, 2.7, 3.21], "uncorrected_energy_eV": [0.0, 0.03, 0.11, 0.45, 0.35, 0.33, 0.32], "lengths_angstrom": {"Si165–H293": [2.48, 2.18, 1.94, 1.54, 1.47, 1.47, 1.47], "H293–H294": [0.75, 0.75, 0.77, 1.23, 1.85, 2.22, 2.44]}}, "r²SCAN": {"distance_along_it_angstrom": [0.0, 0.54, 1.15, 1.65, 2.26, 2.73, 3.21], "uncorrected_energy_eV": [0.0, 0.01, 0.09, 0.4, 0.31, 0.3, 0.29], "lengths_angstrom": {"Si165–H293": [2.45, 2.18, 1.91, 1.54, 1.47, 1.47, 1.47], "H293–H294": [0.75, 0.76, 0.78, 1.23, 2.02, 2.26, 2.54]}}}, "hydrogen's_vibrations_in_r²SCAN": {"moving_atoms_with_all_others_held": ["H293", "H294"], "harmonic_modes_per_cm": {"start": [182, 268, 394, 495, 651, 4272], "top": ["983i", 263, 501, 637, 913, 1796], "end": [219, 284, 503, 838, 850, 2251], "H₂ in the gas": [4437]}, "zero_point_energy_to_add_eV": {"barrier": {"H": -0.133, "D": -0.094}, "top_over_H₂_in_the_gas": {"H": -0.02, "D": -0.01}, "reverse_barrier": {"H": -0.052, "D": -0.037}, "reaction_energy": {"H": -0.082, "D": -0.058}}}, "rates": {"about": "Estimates as (kT/h) exp(−barrier/kT), with any zero-point term above, and with no entropy or tunnelling. They are for atoms that already lie as at that end, so the supply of a reactant isn't in them. A barrier under 0.15 eV has none, nor has a path with no top between its ends, or an end that is held or that lies over a dip. The isotope ratio is from the harmonic partition functions of the modes above. An error of 0.1 eV is a factor of 18 at 125 °C, and of 6 at 400 °C.", "forward at 125 °C": {"log10_per_second": {"HSE06": 8.9, "HISS": 9.0, "LC-ωPBE": 9.0, "r²SCAN": 9.5, "r²SCAN+rVV10": 9.5, "RPBE": 7.9}, "spread_in_decades": 1.6, "rate_over_that_with_D_for_every_moving_H": 4.5}, "forward at 400 °C": {"log10_per_second": {"HSE06": 10.8, "HISS": 10.8, "LC-ωPBE": 10.8, "r²SCAN": 11.1, "r²SCAN+rVV10": 11.1, "RPBE": 10.2}, "spread_in_decades": 0.9, "rate_over_that_with_D_for_every_moving_H": 2.8}, "reverse at 125 °C": {"log10_per_second": {"LC-ωPBE": 10.5}, "rate_over_that_with_D_for_every_moving_H": 1.9}, "reverse at 400 °C": {"log10_per_second": {"LC-ωPBE": 11.7}, "rate_over_that_with_D_for_every_moving_H": 1.6}}, "electrons_in_HSE06": {"gap of Al₀.₂₅Ga₀.₇₅N, eV": 3.72, "start": {"iao_charges": {"H293": 0.01, "H294": 0.0, "Si165": 1.09}, "hirshfeld_spins": {"Si165": 0.52}, "localised orbitals over the valence edge of Al₀.₂₅Ga₀.₇₅N": [{"eV": 1.43, "spin": "up", "filling": 1.0, "largest_shares": {"Si165": 0.41, "N252": 0.09, "H293": 0.07}}, {"eV": 4.11, "spin": "down", "filling": 0.0, "largest_shares": {"Si165": 0.4, "N252": 0.07, "H293": 0.07}}]}, "top": {"iao_charges": {"H293": -0.1, "H294": -0.03, "Si165": 1.22}, "hirshfeld_spins": {"H294": 0.49, "Si165": 0.15}, "localised orbitals over the valence edge of Al₀.₂₅Ga₀.₇₅N": [{"eV": 1.53, "spin": "up", "filling": 1.0, "largest_shares": {"H294": 0.41, "H293": 0.15, "Si165": 0.09, "N236": 0.08}}, {"eV": 4.74, "spin": "down", "filling": 0.0, "largest_shares": {"H294": 0.36, "H293": 0.12, "Si165": 0.1}}]}, "end": {"iao_charges": {"H293": -0.13, "H294": -0.02, "Si165": 1.24}, "hirshfeld_spins": {"H294": 0.67}, "localised orbitals over the valence edge of Al₀.₂₅Ga₀.₇₅N": [{"eV": 4.84, "spin": "down", "filling": 0.0, "largest_shares": {"H294": 0.38}}]}}, "ends_in_HSE06": {"start": [{"atom": "H293", "bonds_angstrom": {"H294": 0.748}}, {"atom": "H294", "bonds_angstrom": {"H293": 0.748}}, {"atom": "Si165", "bonds_angstrom": {"N287": 1.701, "N257": 1.719, "N252": 1.752}, "bond_angles_degrees": [97.4, 104.4, 116.8]}], "end": [{"atom": "H293", "bonds_angstrom": {"Si165": 1.473}}, {"atom": "H294", "bonds_angstrom": {}}, {"atom": "Si165", "bonds_angstrom": {"H293": 1.473, "N287": 1.69, "N257": 1.711, "N252": 1.745}, "bond_angles_degrees": [98.8, 104.4, 108.8, 112.5, 115.9, 116.0]}]}, "near_atoms_in_HSE06_angstrom": {"start": {"H294": [0.39, -0.71, 0.07], "H293": [-0.1, -0.15, 0.12], "H170": [2.22, -0.16, -0.35], "N236": [-2.27, -0.45, -0.59], "Si165": [0.99, 0.74, 2.16], "N169": [2.34, -0.97, -0.94], "N284": [-1.23, 2.35, -0.76], "N287": [2.47, 1.14, 1.42], "Si191": [-2.4, -1.95, 0.32], "N257": [1.43, -0.84, 2.68], "H158": [-0.38, -1.9, -2.58], "H178": [-0.52, -3.24, 0.4], "Si202": [0.12, 3.29, -0.23], "N177": [-1.25, -2.93, 1.06], "N239": [-2.87, 1.41, 1.43], "N247": [0.17, 3.48, 1.49], "N273": [-1.5, -0.38, 3.51], "N252": [0.59, 1.59, 3.64], "Si189": [0.18, -1.23, 3.77], "Si212": [-0.41, 2.82, 3.04], "Si210": [3.13, -1.39, 2.38], "Si233": [3.64, 1.22, 2.71], "N260": [2.98, 2.49, 3.66]}, "top, those over 0.1 Å from the start": {"H294": [0.0, 0.0, 0.0], "H293": [-0.05, 0.65, 1.04], "H170": [2.11, -0.21, -0.32]}, "end, those over 0.1 Å from the start": {"H294": [0.14, -1.17, -0.27], "H293": [-0.11, 0.77, 1.18]}}, "run_times": ["r²SCAN relaxation in our DFT code (292 atoms): 58 s on 16 vCPUs (AMD EPYC).", "r²SCAN single point with a search for lower states in our DFT code, 5 runs (291 to 293 atoms): 137 to 372 s each on 16 vCPUs (AMD EPYC, Intel Xeon).", "sketches of the reaction's routes from a model of springs: 4 s on 2 vCPUs (AMD EPYC).", "searches for saddles and their ends with a learned potential, and not DFT (293 atoms): 31 s on one shared H100.", "r²SCAN single point in our DFT code, 2 runs (293 atoms): 90 to 178 s each on 16 vCPUs (AMD EPYC, Intel Xeon).", "r²SCAN relaxation of a reaction's end in our DFT code, 5 runs (291 to 293 atoms): 139 to 532 s each on 16 vCPUs (AMD EPYC, Intel Xeon).", "search of the reaction's routes with the learned potential PET-MAD (293 atoms): 1,962 s on 16 vCPUs (AMD EPYC).", "r²SCAN elastic band in our DFT code (293 atoms): 1,357 s on 32 vCPUs (Intel Xeon).", "HSE06 relaxation in our DFT code (292 atoms): 342 s on 16 vCPUs (AMD EPYC).", "HSE06 single point with a search for lower states in our DFT code, 5 runs (291 to 293 atoms): 32 to 40 s each on one H200.", "HSE06 relaxation of a reaction's end in our DFT code, 3 runs (291 to 293 atoms): 20 to 29 s each on one H200.", "HSE06 elastic band in our DFT code (293 atoms): 215 s on one H200.", "HISS single point with a search for lower states in our DFT code, 5 runs (291 to 293 atoms): 48 to 59 s each on one H200.", "RPBE single point with a search for lower states in our DFT code, 5 runs (291 to 293 atoms): 109 to 176 s each on 16 vCPUs (AMD EPYC, Intel Xeon).", "r²SCAN+rVV10 single point with a search for lower states in our DFT code, 5 runs (291 to 293 atoms): 167 to 377 s each on 16 vCPUs (AMD EPYC, Intel Xeon).", "LC-ωPBE single point with a search for lower states in our DFT code, 5 runs (291 to 293 atoms): 65 to 80 s each on one H200.", "r²SCAN displacements of hydrogen in our DFT code, 3 runs (293 atoms): 924 to 1,422 s each on 16 vCPUs (Intel Xeon)."]}